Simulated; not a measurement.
{"formula": "CsLiSO4", "space_group": "Pnma", "property": "the elastic constants, and the bulk, shear and Young's moduli, in a hybrid", "method": {"name": "small strains in a hybrid, starting from the crystal as relaxed in B3LYP", "program": "dft", "run_in": "B3LYP", "in_general": "The crystal is strained slightly along each independent direction, in the hybrid that relaxed it and its own magnetic order. Each cell's atoms are relaxed on a coarse k-mesh, and r²SCAN's change of stress on a fine one corrects for that, except in a magnetic or correlated insulator, or where a strain nearly closes r²SCAN's gap. The moduli are Hill's means at 0 K. The DFT code relaxes the crystal and each strained cell's atoms, and gives the stresses. Our own scripts combine them and fit the constants."}, "values": {"bulk_modulus_in_GPa": null, "shear_modulus_in_GPa": null, "Young's_modulus_in_GPa": null}, "structure": {"cell": {"a": 9.002, "b": 5.505, "c": 9.638}, "sites": [["Cs", "4c", 0.0098, 0.25, 0.2059], ["Li", "4c", 0.331, 0.25, 0.9099], ["S", "4c", 0.2067, 0.25, 0.5781], ["O", "4c", 0.0443, 0.25, 0.5962], ["O", "4c", 0.2805, 0.25, 0.7151], ["O", "8d", 0.2459, 0.5309, -0.0002]], "relaxed_in": "B3LYP", "starting_structure": "a measured one from the Crystallography Open Database"}, "notes_on_the_results": {"notes": ["There are no elastic constants in B3LYP. The strained cells are first relaxed in r²SCAN, from the hybrid's structure. There a strain of about 1% moves atoms by up to 0.33 Å, too far for the stresses to be taken as linear in it. So in that functional, and at that lattice, the crystal is very soft along that motion, or unstable."]}, "run_times": {"this_calculation": ["r²SCAN relaxation in a fixed cell for the elastic constants, 7 runs (28 atoms, 54 k-points): from 54 s (10 steps) to 3.2 min (23 steps) on 16 vCPUs, summing to 12 min."]}}